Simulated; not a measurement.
{"formula": "Fe2Ti3Sb(PO4)6", "space_group": "P1", "property": "Mössbauer parameters", "of": {"nucleus": "121Sb"}, "method": {"name": "r²SCAN", "program": "dft", "known_error": "In our tests its isomer shifts missed 16 measured ones by 0.5 mm/s on average, and its quadrupole couplings missed 83 measured ones of various elements, three of them Sb's, by 10% in the median."}, "notes": ["The parameters are for atoms at rest. Velocities are for the γ ray of 37.13 keV. They are calculated without the U, on the structure and in the magnetic order that r²SCAN+U gave. The coupling is eQVzz, for the ground level's tabulated quadrupole moment Q of −543 mb (Stone, IAEA, INDC(NDS)-0833, 2021).", "The hyperfine field rests on the calculated magnetic order, leaves out its orbital and dipolar parts, and isn't given as a value. At Sb in Pd₂MnSb it was 15% too large (Phys. Rev. C 13, OSTI 7362589).", "The isomer shift is against InSb, from the density at the nucleus by a straight line that is fitted to the measured shifts of 16 sites. In our tests that line put InSb itself at +0.47 mm/s, and not at zero. How well it ranks similar crystals hasn't been tested.", "Spin–orbit coupling is left out, which can move the gradients at and beside Sb. In our tests it moved some heavy elements' by next to nothing, and Bi's in Bi₂Se₃ by over half.", "The gradients are those of the magnetic state, whose order, uneven filling of the orbitals or slight distortion can give a site a gradient or an asymmetry that the structure's symmetry forbids.", "The remaining notes are on the crystal's structure and ground state.", "In our tests on oxides, the gap in r²SCAN with a U missed measured ones by 0.5 eV on average, and was about as often too wide as too narrow.", "r²SCAN+U can choose the wrong magnetic order, or give one to a crystal that really has none.", "With a U, an order of the d orbitals can distort a crystal far more than it really does."], "caution": "The crystal's structure or ground state is in some doubt; see the notes after the results.", "values": {"sites": {"Sb": {"isomer_shift_mm_per_s": -10.03, "quadrupole_coupling_mm_per_s": 2.42, "Vzz_1e21_V_per_m2": -5.53, "asymmetry": 0.33, "Vzz_axis": "at 26° to its shortest bond (to O)", "contact_hyperfine_field_T": null}}}, "structure": {"cell": {"a": 8.404, "b": 8.476, "c": 8.479, "alpha": 61.98, "beta": 62.28, "gamma": 62.31}, "sites": [["Fe", "1a", 0, 0, 0], ["Fe", "1a", 0.497, 0.5015, 0.4952], ["Ti", "1a", 0.3453, 0.344, 0.3447], ["Ti", "1a", 0.6479, 0.6482, 0.6517], ["Ti", "1a", 0.855, 0.8592, 0.8555], ["Sb", "1a", 0.1482, 0.151, 0.1557], ["P", "1a", 0.0551, 0.7431, 0.4581], ["P", "1a", 0.2468, 0.5566, 0.9307], ["P", "1a", 0.4521, 0.053, 0.7459], ["P", "1a", 0.5566, 0.9298, 0.2494], ["P", "1a", 0.7439, 0.4536, 0.0544], ["P", "1a", 0.9262, 0.2514, 0.5541], ["O", "1a", 0.0304, 0.8044, 0.6116], ["O", "1a", 0.0542, 0.9038, 0.2666], ["O", "1a", 0.0924, 0.7459, 0.9411], ["O", "1a", 0.1008, 0.3199, 0.4685], ["O", "1a", 0.1817, 0.4228, 0.9234], ["O", "1a", 0.2451, 0.5808, 0.4288], ["O", "1a", 0.2592, 0.0551, 0.9058], ["O", "1a", 0.3138, 0.4742, 0.105], ["O", "1a", 0.4102, 0.5909, 0.7451], ["O", "1a", 0.4228, 0.2385, 0.5805], ["O", "1a", 0.4256, 0.9138, 0.1871], ["O", "1a", 0.4688, 0.1056, 0.3141], ["O", "1a", 0.5123, 0.885, 0.683], ["O", "1a", 0.5798, 0.4237, 0.2423], ["O", "1a", 0.5926, 0.747, 0.4142], ["O", "1a", 0.6076, 0.032, 0.8047], ["O", "1a", 0.6789, 0.5045, 0.8899], ["O", "1a", 0.7386, 0.4135, 0.5876], ["O", "1a", 0.7458, 0.9455, 0.0941], ["O", "1a", 0.8008, 0.6117, 0.0276], ["O", "1a", 0.8906, 0.6726, 0.518], ["O", "1a", 0.9047, 0.2612, 0.0612], ["O", "1a", 0.9152, 0.1882, 0.4213], ["O", "1a", 0.9416, 0.0962, 0.742]], "relaxed_in": "r²SCAN+U (U = 2.5 eV on Fe and 1.4 eV on Ti)", "starting_structure": "a calculated one from the Materials Project"}, "ground_state": {"method": "r²SCAN+U", "program": "dft", "energy_above_hull_meV_per_atom": 53, "magnetic_order": "ferromagnetic", "kind_of_order_is_decided_in_this_method": false}, "notes_on_the_results": {"notes": ["At Sb the calculation gives a contact hyperfine field of +1.1 T, counted as positive along the crystal's net spin moment.", "By Löwdin's projections, Sb's valence shell holds 1.86 s and 1.57 p electrons, of which the p orbital along the axis of Vzz holds 0.56 electrons, and the two across it 0.51 each on average. These counts move charge from anions to cations, so they compare only between sites with like neighbours, and to about 0.03 electron. In our tests an imbalance of under 0.2 electron followed the gradient poorly. In a few test crystals an s electron was worth about −19 mm/s of shift, and a p electron +1.", "The remaining notes are on the crystal's structure and ground state.", "The crystal's relaxation began in space group R3 with 36 atoms in the primitive cell, and didn't keep that symmetry.", "The magnetic order is undecided, since the lowest states are too close to rank with confidence.", "The electrons with a U may settle in several states, and this is the lowest that a search found in this cell."]}, "run_times": {"this_property": ["r²SCAN single point (36 atoms, 3×3×3 k-mesh, spin-polarised): 4.8 min on 16 vCPUs (AMD EPYC).", "r²SCAN single point, 2 runs (36 atoms, 108 k-points, spin-polarised): 9.3 to 11 min each on 32 vCPUs (AMD EPYC).", "r²SCAN single point, with its SCF unconverged, 2 runs (36 atoms, 108 k-points, spin-polarised): 15 min each on 16 vCPUs (AMD EPYC).", "r²SCAN single point with electric field gradients, with its SCF unconverged, 2 runs (36 atoms, 108 k-points, spin-polarised): 13 to 24 min each on 16 vCPUs (AMD EPYC).", "r²SCAN single point with electric field gradients (36 atoms, 108 k-points, spin-polarised): 11 min on 32 vCPUs (AMD EPYC).", "Together these used 36 vCPU-hours."]}}